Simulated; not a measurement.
{"material": "amorphous SiO₂/largely crystalline HfO₂ with an oxide layer of B, at 3.6×10¹⁴ cations/cm²", "family": "thinner and thicker dipole layers between amorphous silica and largely crystalline hafnia", "design": {"dopant": "B", "codopant": null, "share": 50, "cations": 4}, "added_cations_1e14_per_cm2": {"B": 3.63}, "method": "Learned potentials made this structure. NEP89 quenched the two films, and PET-MAD relaxed them, and then, with every mass set to 25 u, melted the middle of the stack at 5000 K, held it at 3200 K for 4.5 ps, cooled it to 1400 K in 9 ps and then to 100 K, and relaxed it. r²SCAN at 500 eV (PAW, Γ point, dipole correction) then relaxed it for up to 12 steps, towards 0.12 eV/Å. Atoms tagged 0 stayed where the potentials put them, and those tagged 2 moved as one body. The undoped stacks' and crystalline oxides' values were calculated beforehand in the DFT code, with the same PAW files. A threshold shift is the vacuum step of a blank, which is the same stack with a layer of HfO₂, less this stack's. The blank's layer has as many cations as this one. What HSE06 adds to the blank is taken from a blank with eight. No cell was tested for whether bonds still join the silica to the hafnia.", "check_against_measurements": "At this dose the method failed its check. With La, Al and Y, mean shifts from the blank were 0.165 V off, where predicting no shift gives 0.166, though the three came out in the measured order. From the stack with no layer, which wasn't the check's zero, they were 0.05 V off. The measured values were interpolated or scaled from other doses, and the other elements and quantities are unchecked at this one. No measured shift was compared for B.", "limits": "There is no silicon channel, gate metal or fixed charge, and the layer was put at the interface by hand. The potentials have no explicit long-range electrostatics. PET-MAD's energies favour large dipoles more than r²SCAN's do, so it probably exaggerates differences between layers. The slab's free faces can set its gap. The melt's height is fixed by an assumed volume for each oxide, which the added thickness mostly repeats.", "note": "This is one small glass. Its step scatters from glass to glass by 0.6 to 1.2 V, depending on the layer, so only the mean of many is a prediction. A state's shares are as the DFT code divides it among the atoms, and another division would give other shares.", "zero_of_the_shifts": "The blank only adds HfO₂ to HfO₂, which should shift nothing, yet its vacuum step lies 0.21 ± 0.05 V from that of the stack with no layer, for an unknown cause. So the zero of these shifts is unsure by about that much, and those from the blank were mostly more negative than the measured ones. This layer's mean shift is negative from the blank and positive from the stack with no layer, so the calculation doesn't show which way it moves a threshold.", "threshold_shift_of_all_cells_V": {"mean": -0.098, "standard_error": 0.08, "cells": 127, "mean_from_the_stack_with_no_layer": 0.111}, "r2SCAN": {"vacuum_step_hafnia_less_silica_eV": -0.835, "slab_gap_eV": 3.915, "highest_filled_state_shares": {"O": 0.96, "Si": 0.0, "Hf": 0.04, "B": 0.0}, "lowest_empty_state_shares": {"O": 0.39, "Si": 0.0, "Hf": 0.59, "B": 0.02}, "threshold_shift_V": -1.018, "largest_force_left_eV_per_angstrom": 0.063, "dopants": {"B": {"effective_coordination_number": 2.95, "oxygen_bond_angstrom": 1.375, "share_of_its_oxygens_on_Si": 0.18, "share_of_its_oxygens_on_Hf": 0.82}}, "Si_O_Si_bridges": 43, "oxygens_on_one_Si": 10, "O_O_bonds": 0}, "structure_from_the_learned_potentials": {"cell_angstrom": [10.5, 10.5, 28.0], "elements": "O O O O Si O Si O O O O O Si O O Si Si Si O Si Si O O O Si O Si O O Si O O O Si O O O O O Si Si O O Si O O O O O Si Si O O O O O O Si Si O Si O O O Si Si O O Si O O Si O O Hf Hf O O O O O O O O O Hf Hf O Hf O Hf Hf Hf Hf O O Hf O Hf O O O O O O O O Hf Hf O Hf Hf Hf O O O Hf O O O O O O Hf O Hf O O O O O O Hf Hf O O O Hf O O O O Hf Hf B O B B O O O O B O", "tags": "1011000011011110101110010000111011011111000100010111010000001110010100101121121211222112121112222122121112122222112222212112111112122121111222121111111111", "positions_angstrom": [[3.603, 7.365, 10.806], [8.443, 6.073, 7.993], [8.195, 6.883, 13.052], [5.086, 1.143, 9.688], [9.724, 2.888, 8.474], [2.887, 0.908, 8.179], [4.263, 3.494, 7.146], [10.034, 6.24, 5.983], [0.999, 8.983, 10.166], [4.802, 8.877, 12.75], [4.219, 4.968, 6.48], [9.639, 6.337, 10.769], [3.634, 1.784, 9.362], [5.026, 5.258, 9.915], [4.326, 9.251, 18.307], [7.697, 0.242, 6.004], [4.989, 10.371, 13.382], [8.454, 5.959, 6.36], [10.485, 0.224, 11.656], [2.466, 3.642, 11.369], [6.188, 4.736, 10.859], [3.634, 6.554, 8.341], [2.22, 6.694, 6.177], [2.205, 8.99, 12.413], [1.938, 1.7, 7.092], [7.77, 4.581, 5.77], [6.352, 8.117, 6.264], [4.83, 7.526, 6.119], [7.588, 5.004, 10.128], [6.222, 0.59, 10.693], [9.435, 2.406, 12.324], [3.028, 2.708, 6.39], [8.923, 8.88, 9.242], [8.952, 5.541, 9.491], [8.655, 2.882, 7.287], [9.467, 1.798, 9.647], [6.095, 5.819, 14.655], [5.956, 5.658, 12.217], [5.588, 0.753, 12.155], [9.369, 1.267, 11.14], [7.491, 9.409, 8.647], [9.236, 10.458, 5.56], [0.541, 7.594, 8.078], [0.757, 9.26, 11.738], [6.641, 9.567, 5.532], [3.904, 3.24, 8.739], [10.012, 4.357, 9.109], [6.634, 9.716, 9.98], [6.643, 8.289, 7.846], [3.611, 6.03, 9.873], [7.124, 5.738, 13.421], [3.416, 6.733, 13.326], [7.672, 0.173, 7.638], [10.202, 8.274, 12.405], [0.144, 10.117, 7.845], [0.609, 8.67, 5.677], [5.844, 3.1, 6.976], [0.024, 8.908, 8.926], [0.727, 7.261, 6.477], [7.322, 1.73, 5.452], [9.691, 6.738, 12.399], [2.709, 2.183, 10.637], [2.44, 4.958, 10.361], [1.306, 0.767, 5.92], [0.179, 10.134, 6.215], [3.51, 7.966, 12.315], [0.671, 2.4, 7.893], [1.078, 3.364, 12.218], [3.73, 6.478, 6.744], [7.495, 7.1, 5.718], [6.228, 3.197, 11.282], [7.357, 3.101, 6.358], [9.068, 5.024, 15.733], [3.783, 8.831, 15.953], [7.382, 7.204, 22.12], [4.327, 5.059, 13.868], [3.597, 3.948, 12.438], [8.53, 1.954, 22.548], [7.926, 4.356, 13.206], [8.856, 3.705, 20.735], [7.885, 2.27, 14.929], [1.968, 1.84, 18.64], [3.28, 5.45, 22.546], [0.882, 3.701, 20.542], [0.843, 8.953, 22.501], [0.357, 0.445, 18.298], [1.068, 3.702, 18.504], [8.531, 8.952, 22.548], [6.243, 3.548, 18.48], [6.13, 3.706, 20.535], [5.874, 1.928, 15.727], [7.156, 2.588, 12.983], [10.367, 7.15, 18.165], [7.382, 3.704, 22.122], [3.286, 8.957, 22.544], [6.089, 8.955, 22.489], [4.722, 8.956, 21.015], [10.144, 1.188, 16.313], [9.973, 8.954, 21.026], [3.285, 1.954, 22.544], [3.553, 0.475, 13.741], [3.601, 3.704, 20.727], [0.248, 2.364, 14.279], [2.416, 5.051, 18.202], [4.882, 2.017, 18.92], [3.606, 7.205, 20.735], [5.18, 3.699, 16.71], [4.721, 1.956, 21.014], [7.385, 0.203, 22.121], [0.841, 1.956, 22.503], [9.973, 1.955, 21.027], [2.135, 3.703, 22.125], [8.911, 2.925, 16.512], [6.006, 0.21, 14.593], [8.854, 7.207, 20.73], [6.085, 5.455, 22.492], [2.135, 7.204, 22.126], [6.132, 7.203, 20.533], [0.884, 7.207, 20.541], [5.064, 5.119, 18.883], [3.605, 0.207, 20.728], [10.267, 5.325, 18.929], [5.529, 3.056, 14.088], [2.14, 0.204, 22.126], [8.632, 6.803, 17.322], [3.587, 0.644, 18.304], [7.753, 1.028, 11.307], [1.906, 10.227, 17.309], [7.898, 4.511, 17.635], [0.837, 5.458, 22.493], [0.821, 6.85, 16.469], [8.527, 5.457, 22.544], [4.719, 5.454, 21.017], [4.02, 5.333, 17.189], [6.089, 1.957, 22.488], [10.142, 9.087, 18.779], [7.195, 2.048, 17.331], [0.753, 5.332, 15.274], [9.889, 2.18, 18.726], [8.858, 0.204, 20.735], [0.884, 0.203, 20.546], [6.133, 0.203, 20.535], [2.72, 10.332, 15.384], [9.969, 5.457, 21.02], [4.274, 8.418, 17.178], [2.882, 4.988, 15.321], [8.481, 5.535, 16.88], [0.158, 2.712, 12.946], [0.857, 0.066, 14.624], [0.133, 5.869, 13.422], [4.008, 1.119, 16.404], [0.448, 3.739, 16.581], [0.217, 1.153, 15.041], [4.666, 7.144, 17.231]]}, "structure_after_r2SCAN": {"cell_angstrom": [10.5, 10.5, 28.0], "elements": "O O O O Si O Si O O O O O Si O O Si Si Si O Si Si O O O Si O Si O O Si O O O Si O O O O O Si Si O O Si O O O O O Si Si O O O O O O Si Si O Si O O O Si Si O O Si O O Si O O Hf Hf O O O O O O O O O Hf Hf O Hf O Hf Hf Hf Hf O O Hf O Hf O O O O O O O O Hf Hf O Hf Hf Hf O O O Hf O O O O O O Hf O Hf O O O O O O Hf Hf O O O Hf O O O O Hf Hf B O B B O O O O B O", "tags": "1011000011011110101110010000111011011111000100010111010000001110010100101121121211222112121112222122121112122222112222212112111112122121111222121111111111", "positions_angstrom": [[3.497, 7.415, 10.814], [8.443, 6.073, 7.993], [8.029, 6.945, 13.04], [4.99, 1.112, 9.764], [9.724, 2.888, 8.474], [2.887, 0.908, 8.179], [4.263, 3.494, 7.146], [10.034, 6.24, 5.983], [0.958, 9.008, 10.191], [4.626, 8.921, 12.817], [4.219, 4.968, 6.48], [9.485, 6.334, 10.767], [3.581, 1.803, 9.38], [4.956, 5.286, 9.906], [3.946, 9.463, 18.274], [7.697, 0.242, 6.004], [4.81, 10.421, 13.434], [8.454, 5.959, 6.36], [10.351, 0.241, 11.651], [2.33, 3.694, 11.334], [6.11, 4.747, 10.845], [3.634, 6.554, 8.341], [2.22, 6.694, 6.177], [2.046, 8.996, 12.47], [1.938, 1.7, 7.092], [7.77, 4.581, 5.77], [6.352, 8.117, 6.264], [4.83, 7.526, 6.119], [7.516, 4.885, 10.062], [6.154, 0.558, 10.727], [9.283, 2.437, 12.341], [3.028, 2.708, 6.39], [8.919, 8.877, 9.234], [8.887, 5.494, 9.485], [8.655, 2.882, 7.287], [9.432, 1.828, 9.656], [5.904, 5.882, 14.615], [5.863, 5.718, 12.154], [5.572, 0.7, 12.22], [9.265, 1.311, 11.146], [7.491, 9.409, 8.647], [9.236, 10.458, 5.56], [0.541, 7.594, 8.078], [0.626, 9.287, 11.747], [6.641, 9.567, 5.532], [3.904, 3.24, 8.739], [10.012, 4.357, 9.109], [6.615, 9.72, 9.972], [6.643, 8.289, 7.846], [3.553, 6.074, 9.882], [6.953, 5.798, 13.402], [3.285, 6.736, 13.312], [7.672, 0.173, 7.638], [10.042, 8.299, 12.36], [0.144, 10.117, 7.845], [0.609, 8.67, 5.677], [5.844, 3.1, 6.976], [0.024, 8.908, 8.926], [0.727, 7.261, 6.477], [7.322, 1.73, 5.452], [9.514, 6.771, 12.38], [2.613, 2.238, 10.609], [2.368, 5.004, 10.329], [1.306, 0.767, 5.92], [0.179, 10.134, 6.215], [3.367, 7.992, 12.34], [0.671, 2.4, 7.893], [0.874, 3.44, 12.062], [3.73, 6.478, 6.744], [7.495, 7.1, 5.718], [6.06, 3.222, 11.316], [7.357, 3.101, 6.358], [8.759, 5.178, 15.739], [3.42, 9.048, 15.919], [6.989, 7.443, 22.079], [4.124, 5.057, 13.929], [3.382, 3.981, 12.483], [8.137, 2.193, 22.506], [7.752, 4.404, 13.195], [8.463, 3.945, 20.694], [7.627, 2.383, 14.976], [1.604, 2.064, 18.636], [2.886, 5.69, 22.504], [0.489, 3.94, 20.501], [0.45, 9.193, 22.459], [0.009, 0.67, 18.236], [0.744, 3.947, 18.495], [8.138, 9.191, 22.507], [5.876, 3.784, 18.451], [5.737, 3.945, 20.494], [5.586, 2.075, 15.743], [6.993, 2.63, 13.005], [10.014, 7.375, 18.105], [6.989, 3.943, 22.08], [2.892, 9.197, 22.503], [5.696, 9.195, 22.448], [4.328, 9.195, 20.973], [9.863, 1.432, 16.25], [9.58, 9.194, 20.984], [2.892, 2.194, 22.503], [3.372, 0.587, 13.668], [3.208, 3.943, 20.686], [0.084, 2.689, 14.265], [2.069, 5.303, 18.172], [4.498, 2.262, 18.875], [3.213, 7.444, 20.694], [4.848, 3.922, 16.644], [4.328, 2.195, 20.973], [6.992, 0.442, 22.08], [0.448, 2.195, 22.461], [9.58, 2.194, 20.986], [1.742, 3.942, 22.084], [8.591, 3.123, 16.572], [5.734, 0.3, 14.708], [8.461, 7.446, 20.688], [5.692, 5.694, 22.451], [1.742, 7.443, 22.084], [5.739, 7.442, 20.492], [0.491, 7.446, 20.5], [4.692, 5.348, 18.848], [3.212, 0.446, 20.687], [9.91, 5.557, 18.878], [5.325, 3.128, 14.059], [1.746, 0.443, 22.085], [8.29, 7.021, 17.251], [3.22, 0.869, 18.278], [7.654, 1.087, 11.262], [1.564, 10.479, 17.246], [7.517, 4.748, 17.614], [0.444, 5.698, 22.452], [0.489, 7.019, 16.428], [8.134, 5.696, 22.503], [4.326, 5.693, 20.975], [3.68, 5.559, 17.162], [5.696, 2.196, 22.447], [9.8, 9.318, 18.724], [6.847, 2.259, 17.362], [0.486, 5.453, 15.287], [9.516, 2.416, 18.651], [8.465, 0.443, 20.694], [0.49, 0.442, 20.504], [5.74, 0.443, 20.494], [2.441, 10.582, 15.32], [9.576, 5.697, 20.979], [3.913, 8.636, 17.143], [2.594, 5.105, 15.312], [8.137, 5.74, 16.846], [-0.011, 2.883, 12.901], [0.599, 0.378, 14.538], [-0.062, 5.891, 13.392], [3.682, 1.344, 16.377], [0.144, 3.91, 16.59], [-0.028, 1.456, 15.004], [4.329, 7.366, 17.17]]}, "run_times": ["melt and quench of 2 cells with the learned potential PET-MAD, 64 runs (154 atoms): 2,157 to 5,452 s each on 4 vCPUs (AMD EPYC, Intel Xeon).", "r²SCAN relaxation, 128 runs (154 atoms): 102 to 802 s each on 16 vCPUs (AMD EPYC, Intel Xeon).", "HSE06 single point, 4 runs (154 atoms): 323 to 417 s each on 16 vCPUs (AMD EPYC)."]}